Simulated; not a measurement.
{"formula": "CaRhO3", "space_group": "Cmcm", "property": "phonon spectrum", "method": {"name": "harmonic phonons by finite displacements in r²SCAN", "program": "The DFT code for the forces and phonopy 4.13 for the interpolation, with our own scripts for the force constants and sums", "known_error": "In our tests on crystals that r²SCAN makes magnetic metals, the highest optical frequency at Γ, without any longitudinal shift, was typically 4% from the measured one and at worst 19% (12 crystals), but it gave a stable ferromagnet (hcp Co) a large imaginary mode in two programs."}, "notes": ["The force constants are from frozen waves at 14 distinct wavevectors, on a superlattice that is at least 12 Å across.", "The electrons are smeared by 0.15 eV, which weakens any anomaly that comes from the Fermi surface.", "The sums over the modes are given whether or not the crystal survives to each temperature, and leave out anharmonicity, thermal expansion, the electrons' part and the spins' part.", "The k-points can move a metal's low modes far: in our tests a denser mesh raised one by half in one metal, and made a large imaginary one real in another.", "The spectrum is that of this magnetic state, and weak moments that the real metal lacks could hide an instability.", "An instability that the Fermi surface causes between the calculated wavevectors could be missed, as could a weak one to a uniform strain.", "The Debye temperature is that of a Debye spectrum with the same mean frequency, and can lie far from the usual one, which rests on the sound waves.", "The dispersion's lines are in the reciprocal axes of the conventional cell, and run from Γ up to the wave that doubles the primitive cell. A point with * is interpolated, which is least sure for the lowest branches, and can make a real mode imaginary.", "Wavevectors q are in the reciprocal axes of the conventional cell. After ≡ comes the shortest equivalent one.", "The remaining notes are on the crystal's structure and ground state.", "Without a U, r²SCAN can turn an insulating oxide or halide with moments into a metal.", "r²SCAN can give a metal moments that are too large, or that the real one lacks, and can choose the wrong order."], "caution": "Some of these results are doubtful; see the notes after them.", "values": {"has_imaginary_modes": false, "highest_frequency_cm-1": 625, "optical_frequencies_at_gamma_cm-1": [119, 154, 166, 182, 197, 219, 223, 235, 262, 307, 317, 338, 360, 361, 414, 454, 466, 475, 482, 483, 494, 502, 507, 549, 569, 601, 606], "frequencies_at_zone_boundary_cm-1": {"q = (0, 0, 1/2)": [76, 76, 85, 85, 159, 159, 180, 180, 217, 217, 252, 252, 312, 312, 350, 350, 387, 387, 464, 464, 476, 476, 488, 488, 500, 500, 562, 562, 621, 621], "q = (1, 0, 0) ≡ (0, 1, 0)": [90, 103, 131, 141, 141, 146, 158, 166, 170, 211, 241, 294, 295, 301, 342, 358, 365, 430, 435, 455, 458, 470, 485, 508, 517, 533, 537, 601, 605, 612], "q = (1, 0, 1/2) ≡ (0, 1, 1/2)": [117, 117, 123, 123, 137, 137, 162, 162, 217, 217, 255, 255, 295, 295, 351, 351, 398, 398, 445, 445, 476, 476, 495, 495, 512, 512, 580, 580, 625, 625], "q = (1/2, 1/2, 0)": [164, 166, 171, 178, 181, 204, 240, 262, 270, 300, 311, 316, 336, 346, 360, 387, 397, 409, 427, 431, 452, 464, 477, 487, 509, 530, 534, 534, 593, 623], "q = (1/2, 1/2, 1/2)": [168, 168, 179, 179, 204, 204, 235, 235, 275, 275, 311, 311, 346, 346, 366, 366, 405, 405, 449, 449, 459, 459, 464, 464, 520, 520, 533, 533, 612, 612]}, "dispersion_cm-1": {"(ζ, 0, 0)": {"ζ = 0": [0, 0, 0, 119, 154, 166, 182, 197, 219, 223, 235, 262, 307, 317, 338, 360, 361, 414, 454, 466, 475, 482, 483, 494, 502, 507, 549, 569, 601, 606], "ζ = 1/2": [165, 167, 170, 172, 188, 205, 240, 263, 269, 294, 300, 335, 336, 341, 360, 390, 392, 406, 426, 436, 460, 464, 477, 494, 498, 516, 535, 544, 592, 623], "ζ = 1": [90, 103, 131, 141, 141, 146, 158, 166, 170, 211, 241, 294, 295, 301, 342, 358, 365, 430, 435, 455, 458, 470, 485, 508, 517, 533, 537, 601, 605, 612]}, "(0, ζ, 0)": {"ζ = 0": [0, 0, 0, 119, 154, 166, 182, 197, 219, 223, 235, 262, 307, 317, 338, 360, 361, 414, 454, 466, 475, 482, 483, 494, 502, 507, 549, 569, 601, 606], "ζ = 1/2": [58, 64, 103, 125, 149, 164, 170, 172, 178, 233, 241, 278, 300, 311, 340, 359, 364, 423, 439, 461, 464, 475, 492, 497, 508, 524, 541, 593, 601, 605], "ζ = 1": [90, 103, 131, 141, 141, 146, 158, 166, 170, 211, 241, 294, 295, 301, 342, 358, 365, 430, 435, 455, 458, 470, 485, 508, 517, 533, 537, 601, 605, 612]}, "(0, 0, ζ)": {"ζ = 0": [0, 0, 0, 119, 154, 166, 182, 197, 219, 223, 235, 262, 307, 317, 338, 360, 361, 414, 454, 466, 475, 482, 483, 494, 502, 507, 549, 569, 601, 606], "ζ = 1/4*": [39, 40, 88, 105, 131, 173, 182, 202, 205, 231, 234, 260, 309, 314, 342, 357, 369, 406, 457, 469, 472, 484, 487, 489, 492, 512, 551, 568, 611, 614], "ζ = 1/2": [76, 76, 85, 85, 159, 159, 180, 180, 217, 217, 252, 252, 312, 312, 350, 350, 387, 387, 464, 464, 476, 476, 488, 488, 500, 500, 562, 562, 621, 621]}}, "density_of_states": {"bin_width_cm-1": 40, "percent_of_modes": [0, 1, 3, 6, 13, 7, 6, 8, 8, 5, 5, 14, 8, 8, 2, 6]}, "mean_frequency_cm-1": 356, "mean_frequency_by_element_cm-1": {"Ca": 221, "Rh": 253, "O": 435}, "debye_temperature_of_the_mean_frequency_K": 682, "widest_gap_cm-1": 0, "zero_point_energy_meV_per_atom": 66.1, "vibrational_free_energy_meV_per_atom": {"50 K": 66, "100 K": 65, "200 K": 58, "298 K": 44, "600 K": -36, "1000 K": -199}, "vibrational_entropy_J_per_K_mol_atoms": {"50 K": 0.6, "100 K": 3.2, "200 K": 10.6, "298 K": 17.4, "600 K": 32.6, "1000 K": 44.7}, "isochoric_heat_capacity_J_per_K_mol_atoms": {"50 K": 1.7, "100 K": 6.6, "200 K": 15.0, "298 K": 19.3, "600 K": 23.3, "1000 K": 24.3}, "isochoric_specific_heat_at_298_K_J_per_g_K": 0.504, "mean_on_site_force_constant_N_per_m": {"Ca": 127, "Rh": 486, "O": 192}, "rms_displacement_along_one_axis_at_298_K_Å": {"Ca": 0.075, "Rh": 0.052, "O": 0.071}, "rms_displacement_along_one_axis_at_0_K_Å": {"Ca": 0.046, "Rh": 0.029, "O": 0.053}, "rms_displacement_by_axis_at_298_K_Å": {"Ca": {"a": 0.066, "b": 0.077, "c": 0.082}, "Rh": {"a": 0.049, "b": 0.055, "c": 0.053}, "O": {"a": 0.07, "b": 0.073, "c": 0.071}}}, "measured": ["Measured: Debye temperature 524 K (calorimetric, heat capacity)."], "structure": {"cell": {"a": 3.107, "b": 9.788, "c": 7.288}, "sites": [["Ca", "4c", 0, 0.2504, 0.25], ["Rh", "4a", 0, 0, 0], ["O", "4c", 0, 0.9244, 0.25], ["O", "8f", 0, 0.3732, 0.5522]], "relaxed_in": "r²SCAN", "starting_structure": "a calculated one from the Materials Project"}, "ground_state": {"method": "r²SCAN", "program": "dft", "energy_above_hull_meV_per_atom": 0, "magnetic_order": "ferromagnetic", "kind_of_order_is_decided_in_this_method": false}, "notes_on_the_results": {"notes": ["The zone's boundary is listed only where a wave doubles the cell. The softest mode there has 59% of its kinetic energy on Rh, 23% on O and 18% on Ca, and moves the atoms mostly along a.", "The spectrum has no gap wider than 6 cm⁻¹.", "It's calculated as a metal, without LO–TO splitting, so if the real crystal has a gap, the top of each band of modes may be too low.", "The forces are those of its calculated ferromagnetic order at 0 K.", "The remaining notes are on the crystal's structure and ground state.", "The magnetic order is undecided, since the lowest states are too close to rank with confidence.", "The ground state leaves out spin–orbit coupling, which is strong on Rh, and can change or remove the moments, and with them the order and any gap."]}, "run_times": {"this_property": ["r²SCAN single point, 102 runs (spin-polarised): from 21 s (10 atoms, 1,024 k-points) to 4.7 min (40 atoms, 256 k-points) on 16 vCPUs, summing to 4.6 h.", "phonopy, phonon spectrum and thermal properties from given force constants (10 atoms): 2 s on 4 vCPUs (AMD EPYC).", "phonopy, phonon density of states from given force constants (10 atoms): 2 s on 4 vCPUs (AMD EPYC).", "phonopy, phonon dispersion from given force constants (10 atoms): 2 s on 4 vCPUs (AMD EPYC).", "Together these used 74 vCPU-hours."]}}